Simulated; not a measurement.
{"formula": "K2HBr", "space_group": "Pnma", "property": "band gap", "method": {"name": "HSE06, without phonons or spin–orbit coupling, but for the values that name the coupling", "program": "dft"}, "notes": ["HSE06's band edges were sought on its k-mesh, at points where the ground state's bands lie at or near their edges, and where its own levels pointed to a narrower gap. So a place that symmetry doesn't fix is usually taken from those bands, and is only rough.", "Coordinates of k are in the reciprocal axes of the conventional cell."], "values": {"band_gap_eV": 4.69, "gap_type": "indirect", "valence_top_at": "near k = (0, 0.4, 0)", "conduction_bottom_at": "near k = (0.42, 0, 0)", "least_direct_gap_eV": 4.94, "least_direct_gap_at": "near k = (0.39, 0, 0)", "band_gap_with_spin_orbit_eV": 4.69}, "structure": {"cell": {"a": 7.403, "b": 4.379, "c": 14.198}, "sites": [["K", "4c", 0.1499, 0.25, 0.2473], ["K", "4c", 0.2116, 0.25, 0.5158], ["H", "4c", 0.4119, 0.25, 0.1093], ["Br", "4c", 0.1006, 0.25, 0.8648]], "relaxed_in": "r²SCAN+rVV10", "starting_structure": "a calculated one from the Alexandria database"}, "ground_state": {"method": "r²SCAN+rVV10", "program": "dft", "energy_above_hull_meV_per_atom": 19, "band_gap_eV": 4.05, "magnetic_order": "none"}, "notes_on_the_results": {"notes": ["Spin–orbit coupling doesn't change the gap in r²SCAN on this structure, and so is taken not to change HSE06's."], "on_the_method": {"known_error": "In our tests on ten ionic halides to which it gave 4 to 6 eV, HSE06 was 1.1 to 2.6 eV narrower than the measured band gap."}}, "run_times": {"this_property": ["HSE06 single point with band energies (16 atoms, 18 k-points, bands at 10 k-points): 20 s on 16 vCPUs (Intel Xeon).", "r²SCAN single point, 2 runs (16 atoms): 9 s (24 k-points) and 12 s (84 k-points) on 4 vCPUs (Intel Xeon).", "r²SCAN single point with band energies (16 atoms, 24 k-points, bands at 46 k-points): 17 s on 16 vCPUs (Intel Xeon).", "r²SCAN single point with band energies, 2 runs (16 atoms, 24 k-points): 11 s (bands at 14 k-points) and 16 s (bands at 16 k-points) on 4 vCPUs (Intel Xeon).", "r²SCAN+SOC single point with band energies (16 atoms, 24 k-points, with a search for the band edges over many further k-points): 14 s on 16 vCPUs (Intel Xeon).", "Together these used 17 vCPU-minutes.", "Of these, the runs added for a study of the band edges with spin–orbit coupling (methods run: r²SCAN, r²SCAN+SOC) used 11 vCPU-minutes.", "A calculation may also rest on runs that weren't added for it."]}}